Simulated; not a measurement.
{"formula": "Fe2Si", "space_group": "Pnma", "property": "plasma frequency and Fermi velocity", "method": {"name": "r²SCAN", "program": "The DFT code and BoltzTraP2 26.3.1", "known_error": "In our tests on 28 metals, its plasma frequencies missed the measured ones by 13% in the median and were mostly too high, most of all in the magnets Fe and FeSn, at 1.7 and 2.6 times the measured."}, "notes": ["BoltzTraP2 interpolated the bands from 658 irreducible k-points. The sums over the Fermi surface are at 300 K, without spin–orbit coupling. The plasma frequency is Drude's, unscreened. All electrons are taken to have one mean free path λ, which isn't calculated. Correlations that make electrons heavier are left out.", "These are the figures of the magnetic order that is given, and can change much with that order.", "The remaining notes are on the crystal's structure and ground state.", "r²SCAN puts the magnetic metals Cr, Fe and Co too low in energy beside many of their compounds, so one that has been made can seem unstable, most of all where that element is among its competing phases.", "r²SCAN can give a metal moments that are too large, or that the real one lacks, and can choose the wrong order."], "caution": "The crystal's structure or ground state is in some doubt; see the notes after the results.", "values": {"plasma_frequency_eV": 4.63, "rms_fermi_velocity_1e5_m_per_s": 4.35, "resistivity_times_mean_free_path_1e-16_ohm_m2": 11.9, "lowest_plasma_frequency_eV": 4.01, "highest_plasma_frequency_eV": 5.43, "resistivity_times_mean_free_path_along_best_axis_1e-16_ohm_m2": 9.12, "resistivity_times_mean_free_path_along_worst_axis_1e-16_ohm_m2": 15.5, "spin_polarisation_of_current_percent": 49}, "structure": {"cell": {"a": 4.88, "b": 4.018, "c": 6.983}, "sites": [["Fe", "4c", 0.0201, 0.25, 0.2587], ["Fe", "4c", 0.1874, 0.25, 0.5932], ["Si", "4c", 0.1918, 0.25, 0.9291]], "relaxed_in": "r²SCAN", "starting_structure": "a calculated one from the Alexandria database"}, "ground_state": {"method": "r²SCAN", "program": "dft", "energy_above_hull_meV_per_atom": 52, "magnetic_order": "ferromagnetic"}, "notes_on_the_results": {"notes": ["The plasma frequency is 5.43 eV along b, 4.34 along a and 4.01 along c, with a root mean square of 4.63.", "The resistivity times λ is 9.12 × 10⁻¹⁶ Ω m² along b, 12.8 along a and 15.5 along c, with a harmonic mean of 11.9.", "The mean plasma frequency is 4.01 eV for the majority spin and 2.33 eV for the minority spin, which add in squares. In these sums the two spins have 0.15 and 0.35 states per eV and atom, with root-mean-square velocities of 6.94 and 2.60 × 10⁵ m/s. With one relaxation time, the current's spin polarisation is 49%, in favour of the majority spin.", "The remaining notes are on the crystal's structure and ground state.", "Another structure of this formula, one from the Materials Project in space group P-3m1, lies 23 meV per atom below the crystal."]}, "run_times": {"this_property": ["r²SCAN single point with band energies, 6 runs (12 atoms, 630 k-points, spin-polarised): from 17 s (bands at 105 k-points) to 30 s (bands at 320 k-points) on 16 vCPUs (AMD EPYC), summing to 2.2 min.", "BoltzTraP2, band interpolation and Boltzmann transport, 3 runs (12 atoms): from 15 s (14 bands, 105 irreducible k-points) to 18 s (15 bands, 658 irreducible k-points) on 4 vCPUs (AMD EPYC), summing to 49 s.", "Together these used 39 vCPU-minutes."]}}